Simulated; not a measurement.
{"series": "Core levels of hydroxylated HfO₂", "what_changes": "its form and face", "about": "These values are gathered from the members' own records, and the series may have further members that aren't given here. A pair of members is compared in the methods that have both. The methods disagree on it if two put it in opposite orders, each by more than any stated margin, and it's otherwise too close to tell if one is within that margin. Signs are counted likewise. A percentage is null where the mean size is within the margin. Agreement between methods doesn't show that they're right.", "quantities": [{"quantity": "shift from the substrate's own line, of a top atom of the substrate's anion, in eV", "methods_and_checks": ["Plane-wave PAW DFT in VASP 6.6.1, as the difference of total energies with and without a core hole, corrected on a surface for the hole's periodic images. Each functional takes the same structure, which r²SCAN+rVV10 in our DFT code relaxed, mostly from a learned potential's proposal. Each element's binding energies are tied to one measured line, so the functionals' agreement on their size shows little, and it's their changes between members that test them. The runs have a frozen core, and on our test molecules r²SCAN's 2p shifts of Al, Si, P and S were on average 6 to 7% larger than all-electron PySCF's, by up to 0.6 eV, and some metals' were off by as large a share or more. A small shift whose initial- and final-state parts nearly cancel can be off by a larger one. A member with unlike atoms of an element gives the sort that its note names. Unless the quantity names an element, that atom can be of another element from one member to the next, as the one that binds comes first. Outside metals each face has its own zero, its vacuum level, so a change of binding energy between faces includes that of their potentials, and spectra wouldn't show it as it stands. Members can differ in their site and coverage, and their own records have the known errors."], "members": [{"member": "hydroxylated monoclinic HfO₂(-111), with 2.3 terminal OH and 2.3 bridging OH per nm²", "note": "1s of O bonded to H and Hf; its sort is unchecked against measurements", "r²SCAN": 0.75, "HSE06": 0.73, "PBEsol": 0.67}, {"member": "hydroxylated monoclinic HfO₂(001), with 7.6 bridging OH per nm²", "note": "1s of O bonded to H and 2 Hf; only the highest 4 of the 8 such atoms; its sort is unchecked against measurements", "r²SCAN": 1.15, "HSE06": 1.15, "PBEsol": 1.08}, {"member": "amorphous HfO₂ with 6.7 OH per nm²", "note": "1s of O bonded to H and 2 Hf; the mean of 1 at 1.04 and 5 at 2.17 in r²SCAN; its sort is unchecked against measurements", "r²SCAN": 1.98, "HSE06": 1.97, "PBEsol": 1.83}], "agreement": {"margin": 0.1, "all methods": {"on_each_member's_sign": {"agree": 3, "disagree": 0}, "on_each_pair's_order": {"agree": 3, "disagree": 0}}, "HSE06 against r²SCAN": {"on_each_member's_sign": {"agree": 3, "disagree": 0}, "on_each_pair's_order": {"agree": 3, "disagree": 0}, "mean_difference": -0.01, "mean_absolute_difference_as_percent_of_the_mean_size": 0.8, "mean_absolute_difference_in_changes_between_members_as_percent_of_their_mean_size": 1.6}, "PBEsol against r²SCAN": {"on_each_member's_sign": {"agree": 3, "disagree": 0}, "on_each_pair's_order": {"agree": 3, "disagree": 0}, "mean_difference": -0.1, "mean_absolute_difference_as_percent_of_the_mean_size": 7.7, "mean_absolute_difference_in_changes_between_members_as_percent_of_their_mean_size": 6.5}}}, {"quantity": "shift from the substrate's own line, of a top atom of the substrate's cation, metal or semiconductor, in eV", "methods_and_checks": ["Plane-wave PAW DFT in VASP 6.6.1, as the difference of total energies with and without a core hole, corrected on a surface for the hole's periodic images. Each functional takes the same structure, which r²SCAN+rVV10 in our DFT code relaxed, mostly from a learned potential's proposal. Each element's binding energies are tied to one measured line, so the functionals' agreement on their size shows little, and it's their changes between members that test them. The runs have a frozen core, and on our test molecules r²SCAN's 2p shifts of Al, Si, P and S were on average 6 to 7% larger than all-electron PySCF's, by up to 0.6 eV, and some metals' were off by as large a share or more. A small shift whose initial- and final-state parts nearly cancel can be off by a larger one. A member with unlike atoms of an element gives the sort that its note names. Unless the quantity names an element, that atom can be of another element from one member to the next, as the one that binds comes first. Outside metals each face has its own zero, its vacuum level, so a change of binding energy between faces includes that of their potentials, and spectra wouldn't show it as it stands. Members can differ in their site and coverage, and their own records have the known errors."], "members": [{"member": "hydroxylated monoclinic HfO₂(-111), with 2.3 terminal OH and 2.3 bridging OH per nm²", "note": "4f7/2 of Hf bonded to 7 O; the mean of 3 at -0.05 and 3 at 0.27 in r²SCAN; its sort is unchecked against measurements", "r²SCAN": 0.11, "HSE06": 0.11, "PBEsol": 0.1}, {"member": "hydroxylated monoclinic HfO₂(001), with 7.6 bridging OH per nm²", "note": "4f7/2 of Hf bonded to 6 O; its sort is unchecked against measurements", "r²SCAN": -0.01, "HSE06": -0.01, "PBEsol": 0.02}, {"member": "amorphous HfO₂ with 6.7 OH per nm²", "note": "4f7/2 of Hf bonded to 6 O; its sort is unchecked against measurements", "r²SCAN": 0.26, "HSE06": 0.28, "PBEsol": 0.26}], "agreement": {"margin": 0.1, "all methods": {"on_each_member's_sign": {"agree": 1, "disagree": 0, "too_close_to_tell": 2}, "on_each_pair's_order": {"agree": 2, "disagree": 0, "too_close_to_tell": 1}}, "HSE06 against r²SCAN": {"on_each_member's_sign": {"agree": 2, "disagree": 0, "too_close_to_tell": 1}, "on_each_pair's_order": {"agree": 3, "disagree": 0}, "mean_difference": 0.00667, "mean_absolute_difference_as_percent_of_the_mean_size": 5.3, "mean_absolute_difference_in_changes_between_members_as_percent_of_their_mean_size": 7.4}, "PBEsol against r²SCAN": {"on_each_member's_sign": {"agree": 1, "disagree": 0, "too_close_to_tell": 2}, "on_each_pair's_order": {"agree": 2, "disagree": 0, "too_close_to_tell": 1}, "mean_difference": 0.00667, "mean_absolute_difference_as_percent_of_the_mean_size": 10.5, "mean_absolute_difference_in_changes_between_members_as_percent_of_their_mean_size": 14.8}}}]}